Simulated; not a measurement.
{"material": "amorphous SiO₂/largely crystalline HfO₂ with an oxide layer of Sn", "family": "dipole layers between amorphous silica and largely crystalline hafnia", "design": {"dopant": "Sn", "codopant": null, "share": 50}, "added_cations_1e14_per_cm2": {"Sn": 7.26}, "method": "Learned potentials made this structure. NEP89 quenched the two films, and PET-MAD relaxed them, and then, with every mass set to 25 u, melted the middle of the stack at 5000 K, held it at 3200 K for 4.5 ps, cooled it to 1400 K in 9 ps and then to 100 K, and relaxed it. r²SCAN at 500 eV (PAW, Γ point, dipole correction) then relaxed it for up to 12 steps, towards 0.12 eV/Å. Atoms tagged 0 stayed where the potentials put them, and those tagged 2 moved as one body. The undoped stacks' and crystalline oxides' values were calculated beforehand in the DFT code, with the same PAW files. A threshold shift is the vacuum step of a blank, which is the same stack with a layer of HfO₂, less this stack's.", "check_against_measurements": "This method missed its check: for six elements, differences between mean shifts were 0.32 V off, where 0.25 was allowed and predicting no change gives 0.44. That supports a large change's direction, and not its size. The other quantities are unchecked. No measured shift was compared for Sn.", "limits": "There is no silicon channel, gate metal or fixed charge, and the layer was put at the interface by hand. The potentials have no explicit long-range electrostatics. PET-MAD's energies favour large dipoles more than r²SCAN's do, so it probably exaggerates differences between layers. The slab's free faces can set its gap. The melt's height is fixed by an assumed volume for each oxide, which the added thickness mostly repeats.", "note": "This is one small glass. Its step scatters from glass to glass by 0.6 to 1.2 V, depending on the layer, so only the mean of many is a prediction. A state's shares are as the DFT code divides it among the atoms, and another division would give other shares.", "zero_of_the_shifts": "The blank only adds HfO₂ to HfO₂, which should shift nothing, yet its vacuum step lies 0.26 ± 0.05 V from that of the stack with no layer, for an unknown cause. So the zero of these shifts is unsure by about that much, and those from the blank were mostly more negative than the measured ones. This layer's mean shift is negative from the blank and positive from the stack with no layer, so the calculation doesn't show which way it moves a threshold.", "threshold_shift_of_all_cells_V": {"mean": -0.005, "standard_error": 0.066, "cells": 121, "mean_from_the_stack_with_no_layer": 0.246}, "r2SCAN": {"vacuum_step_hafnia_less_silica_eV": -0.512, "slab_gap_eV": 2.039, "highest_filled_state_shares": {"Si": 0.0, "O": 0.95, "Hf": 0.04, "Sn": 0.01}, "lowest_empty_state_shares": {"Si": 0.04, "O": 0.56, "Hf": 0.0, "Sn": 0.4}, "threshold_shift_V": -1.016, "largest_force_left_eV_per_angstrom": 0.104, "dopants": {"Sn": {"effective_coordination_number": 4.9, "oxygen_bond_angstrom": 2.033, "share_of_its_oxygens_on_Si": 0.28, "share_of_its_oxygens_on_Hf": 0.52}}, "Si_O_Si_bridges": 44, "oxygens_on_one_Si": 8, "O_O_bonds": 0}, "structure_from_the_learned_potentials": {"cell_angstrom": [10.5, 10.5, 29.0], "elements": "Si O O O O O O O O O Si O Si O O Si Si Si O O O O Si O O O O O Si O O Si O O O Si Si O O O O O O O O Si O Si O O Si Si Si O Si Si Si Si O O Si O O Si O O O Si O O Si O O O Hf Hf Hf O O Hf Hf O O O O Hf O O O Hf O O Hf O O O Hf O O Hf Hf Hf O Hf O O O O Hf O Hf O O O Hf Hf O O O O Hf O Hf O Hf O O O O Hf O O O O O O O Hf O O O O Hf Hf O O O O Sn Sn Sn Sn Sn O O Sn O O O Sn O O Sn O O O O O", "tags": "101111111000101100001001001001001111110001001000101111111000110011000111211211111111222211121212121221211221222221112122212122121222112111211222111111111111111111111111", "positions_angstrom": [[6.5, 4.169, 12.441], [1.604, 3.578, 8.43], [9.013, 1.698, 9.343], [0.144, 3.368, 10.638], [7.491, 5.358, 11.808], [8.15, 9.752, 9.714], [7.127, 0.233, 12.002], [5.369, 3.502, 11.435], [5.59, 9.392, 10.34], [5.848, 6.997, 8.792], [1.526, 3.075, 6.897], [8.261, 9.441, 5.165], [7.98, 1.355, 12.851], [1.726, 1.472, 6.831], [0.756, 9.276, 12.4], [0.703, 7.873, 11.554], [8.939, 3.014, 5.812], [4.393, 4.19, 6.839], [9.164, 0.213, 7.288], [5.529, 4.785, 5.78], [4.702, 1.304, 10.11], [5.599, 0.946, 5.994], [9.341, 0.075, 5.671], [3.482, 2.591, 15.405], [7.541, 5.536, 7.35], [2.897, 3.779, 6.233], [3.469, 1.665, 12.418], [0.413, 10.182, 5.409], [8.28, 0.438, 8.609], [2.01, 7.086, 12.139], [4.138, 5.215, 8.071], [7.196, 8.347, 5.798], [1.688, 5.376, 10.343], [7.408, 8.063, 11.618], [0.92, 8.205, 9.958], [10.024, 1.868, 10.577], [2.1, 8.759, 9.009], [4.6, 9.52, 16.404], [1.435, 9.415, 7.649], [3.192, 10.084, 5.761], [8.231, 4.339, 5.108], [9.334, 1.532, 11.981], [5.116, 2.912, 7.534], [6.744, 0.899, 8.324], [8.312, 6.654, 9.597], [7.1, 5.345, 5.79], [7.702, 2.66, 6.835], [7.386, 6.855, 8.294], [2.969, 9.812, 10.002], [7.171, 6.848, 5.11], [1.548, 3.83, 9.975], [4.321, 6.498, 9.047], [4.184, 2.443, 11.121], [7.341, 2.86, 12.91], [4.5, 10.3, 9.593], [8.259, 6.724, 11.231], [7.094, 9.503, 10.951], [1.708, 10.411, 6.393], [7.702, 8.119, 7.327], [9.097, 1.572, 5.02], [5.649, 5.781, 14.992], [2.985, 4.634, 12.595], [4.488, 10.1, 7.99], [6.295, 1.896, 7.132], [3.196, 7.611, 8.615], [0.815, 0.899, 10.398], [5.653, 8.899, 5.815], [4.717, 10.113, 6.381], [10.487, 3.394, 6.322], [2.895, 3.094, 10.44], [2.756, 5.8, 11.506], [4.11, 6.169, 10.641], [4.759, 5.961, 23.98], [1.251, 5.922, 20.321], [0.008, 9.485, 18.672], [6.198, 9.464, 22.453], [0.059, 2.339, 18.535], [4.286, 4.108, 18.321], [6.014, 2.29, 16.733], [7.941, 0.706, 19.95], [2.736, 7.638, 19.807], [9.096, 6.021, 20.096], [6.552, 2.678, 20.287], [5.688, 4.757, 13.717], [2.318, 5.963, 23.929], [0.948, 2.464, 22.448], [10.01, 9.463, 23.98], [5.083, 0.714, 22.162], [4.01, 0.87, 18.019], [8.119, 4.25, 19.956], [2.061, 5.52, 18.029], [10.332, 7.714, 22.165], [5.236, 9.448, 18.405], [5.084, 7.712, 22.166], [6.514, 5.982, 20.266], [10.334, 4.214, 22.164], [8.387, 7.823, 16.462], [2.318, 2.464, 23.921], [1.624, 4.429, 15.118], [8.864, 4.212, 23.557], [6.201, 2.463, 22.458], [0.123, 6.167, 18.549], [10.01, 5.963, 23.98], [7.863, 7.713, 19.886], [9.183, 2.566, 16.505], [5.083, 4.212, 22.166], [2.359, 0.711, 21.966], [4.263, 7.605, 18.382], [0.949, 5.964, 22.454], [2.318, 9.467, 23.926], [3.611, 4.211, 23.554], [7.568, 2.466, 23.936], [7.611, 4.209, 21.973], [5.347, 0.281, 14.226], [2.629, 4.19, 19.769], [5.32, 5.926, 18.585], [7.611, 0.719, 21.973], [1.184, 2.492, 20.299], [7.61, 7.713, 21.972], [4.758, 9.462, 23.977], [3.612, 0.712, 23.552], [9.071, 2.426, 20.046], [6.198, 5.962, 22.456], [3.854, 5.861, 20.092], [3.612, 7.712, 23.555], [7.568, 9.467, 23.926], [9.03, 9.501, 20.145], [2.361, 4.215, 21.967], [9.316, 7.797, 18.41], [8.863, 7.713, 23.556], [10.012, 2.462, 23.977], [10.332, 0.713, 22.162], [6.803, 7.514, 18.025], [6.44, 9.211, 20.26], [4.759, 2.461, 23.98], [7.767, 8.222, 14.655], [9.54, 6.058, 16.624], [2.613, 0.738, 19.783], [7.568, 5.964, 23.928], [9.185, 0.701, 18.233], [9.747, 4.248, 18.424], [2.361, 7.713, 21.971], [0.948, 9.463, 22.452], [8.864, 0.713, 23.556], [5.218, 7.254, 14.493], [1.309, 7.916, 18.396], [1.212, 0.6, 18.314], [7.056, 4.457, 18.208], [4.656, 1.054, 15.951], [5.978, 9.036, 14.907], [2.88, 4.297, 16.636], [2.362, 3.17, 13.798], [5.328, 2.378, 18.685], [8.291, 0.807, 14.311], [4.627, 5.378, 16.216], [1.688, 0.474, 12.101], [3.743, 9.531, 19.83], [7.114, 9.752, 16.63], [9.756, 9.405, 16.487], [8.578, 0.586, 16.234], [7.171, 5.692, 15.656], [1.111, 1.665, 13.55], [8.382, 4.396, 16.667], [1.246, 9.527, 20.362], [3.776, 2.413, 20.113], [9.806, 7.018, 11.724], [1.877, 3.097, 17.985], [6.419, 0.644, 18.74]]}, "structure_after_r2SCAN": {"cell_angstrom": [10.5, 10.5, 29.0], "elements": "Si O O O O O O O O O Si O Si O O Si Si Si O O O O Si O O O O O Si O O Si O O O Si Si O O O O O O O O Si O Si O O Si Si Si O Si Si Si Si O O Si O O Si O O O Si O O Si O O O Hf Hf Hf O O Hf Hf O O O O Hf O O O Hf O O Hf O O O Hf O O Hf Hf Hf O Hf O O O O Hf O Hf O O O Hf Hf O O O O Hf O Hf O Hf O O O O Hf O O O O O O O Hf O O O O Hf Hf O O O O Sn Sn Sn Sn Sn O O Sn O O O Sn O O Sn O O O O O", "tags": "101111111000101100001001001001001111110001001000101111111000110011000111211211111111222211121212121221211221222221112122212122121222112111211222111111111111111111111111", "positions_angstrom": [[6.651, 4.139, 12.342], [1.604, 3.578, 8.43], [9.045, 1.68, 9.347], [0.202, 3.359, 10.636], [7.603, 5.351, 11.723], [8.169, 9.718, 9.667], [7.251, 0.238, 11.941], [5.486, 3.5, 11.359], [5.616, 9.422, 10.35], [5.848, 6.997, 8.792], [1.526, 3.075, 6.897], [8.261, 9.441, 5.165], [8.135, 1.331, 12.783], [1.726, 1.472, 6.831], [0.81, 9.312, 12.379], [0.748, 7.901, 11.55], [8.939, 3.014, 5.812], [4.393, 4.19, 6.839], [9.164, 0.213, 7.288], [5.529, 4.785, 5.78], [4.725, 1.329, 10.043], [5.599, 0.946, 5.994], [9.341, 0.075, 5.671], [3.857, 2.6, 15.279], [7.541, 5.536, 7.35], [2.897, 3.779, 6.233], [3.552, 1.706, 12.357], [0.413, 10.182, 5.409], [8.28, 0.438, 8.609], [2.047, 7.111, 12.142], [4.138, 5.215, 8.071], [7.196, 8.347, 5.798], [1.706, 5.398, 10.35], [7.434, 8.058, 11.588], [0.954, 8.214, 9.953], [10.119, 1.85, 10.527], [2.127, 8.768, 9.0], [4.986, 9.507, 16.299], [1.435, 9.415, 7.649], [3.192, 10.084, 5.761], [8.231, 4.339, 5.108], [9.524, 1.417, 11.948], [5.116, 2.912, 7.534], [6.744, 0.899, 8.324], [8.356, 6.684, 9.562], [7.1, 5.345, 5.79], [7.702, 2.66, 6.835], [7.386, 6.855, 8.294], [3.007, 9.797, 10.003], [7.171, 6.848, 5.11], [1.595, 3.854, 9.972], [4.321, 6.51, 9.027], [4.261, 2.482, 11.059], [7.539, 2.844, 12.744], [4.522, 10.31, 9.587], [8.32, 6.744, 11.196], [7.135, 9.498, 10.92], [1.708, 10.411, 6.393], [7.702, 8.119, 7.327], [9.097, 1.572, 5.02], [6.021, 5.784, 14.872], [3.082, 4.656, 12.557], [4.488, 10.1, 7.99], [6.295, 1.896, 7.132], [3.206, 7.619, 8.572], [0.948, 0.935, 10.332], [5.653, 8.899, 5.815], [4.717, 10.113, 6.381], [10.487, 3.394, 6.322], [2.983, 3.165, 10.392], [2.793, 5.825, 11.5], [4.123, 6.212, 10.618], [5.273, 5.987, 23.833], [1.733, 5.957, 20.165], [0.488, 9.512, 18.514], [6.712, 9.49, 22.306], [0.534, 2.37, 18.395], [4.763, 4.122, 18.19], [6.454, 2.261, 16.567], [8.426, 0.738, 19.81], [3.208, 7.663, 19.659], [9.596, 6.041, 19.929], [7.051, 2.721, 20.127], [5.896, 4.704, 13.65], [2.832, 5.989, 23.782], [1.462, 2.49, 22.301], [10.524, 9.489, 23.832], [5.597, 0.74, 22.015], [4.458, 0.909, 17.874], [8.605, 4.271, 19.81], [2.532, 5.55, 17.906], [10.846, 7.74, 22.018], [5.712, 9.458, 18.274], [5.598, 7.738, 22.019], [7.019, 5.997, 20.121], [10.848, 4.24, 22.017], [8.814, 7.856, 16.311], [2.832, 2.49, 23.774], [1.956, 4.437, 15.113], [9.378, 4.238, 23.41], [6.715, 2.489, 22.311], [0.592, 6.194, 18.395], [10.524, 5.989, 23.832], [8.359, 7.73, 19.736], [9.594, 2.59, 16.326], [5.598, 4.238, 22.018], [2.873, 0.737, 21.819], [4.742, 7.623, 18.265], [1.463, 5.99, 22.306], [2.832, 9.493, 23.779], [4.125, 4.237, 23.407], [8.083, 2.492, 23.788], [8.126, 4.235, 21.826], [5.622, 0.256, 14.102], [3.115, 4.209, 19.652], [5.792, 5.94, 18.471], [8.125, 0.744, 21.826], [1.671, 2.518, 20.15], [8.124, 7.739, 21.825], [5.273, 9.488, 23.83], [4.126, 0.737, 23.404], [9.569, 2.454, 19.912], [6.712, 5.988, 22.308], [4.338, 5.88, 19.962], [4.127, 7.738, 23.408], [8.082, 9.492, 23.779], [9.518, 9.529, 19.985], [2.875, 4.241, 21.82], [9.792, 7.831, 18.231], [9.377, 7.738, 23.409], [10.526, 2.488, 23.83], [10.846, 0.738, 22.014], [7.284, 7.494, 17.869], [6.936, 9.21, 20.094], [5.273, 2.486, 23.833], [8.135, 8.269, 14.524], [9.95, 6.088, 16.45], [3.088, 0.769, 19.639], [8.083, 5.99, 23.781], [9.633, 0.75, 18.083], [10.208, 4.268, 18.233], [2.875, 7.739, 21.824], [1.462, 9.489, 22.305], [9.378, 0.739, 23.409], [5.613, 7.249, 14.342], [1.781, 7.943, 18.239], [1.674, 0.63, 18.161], [7.52, 4.466, 18.054], [5.032, 1.059, 15.84], [6.336, 9.04, 14.806], [3.328, 4.32, 16.535], [2.589, 3.15, 13.781], [5.801, 2.403, 18.54], [8.445, 0.826, 14.253], [5.02, 5.427, 16.116], [1.711, 0.516, 12.094], [4.223, 9.569, 19.684], [7.489, 9.756, 16.552], [10.138, 9.475, 16.313], [8.909, 0.631, 16.143], [7.563, 5.664, 15.47], [1.253, 1.708, 13.576], [8.812, 4.424, 16.501], [1.731, 9.551, 20.198], [4.269, 2.434, 19.983], [9.85, 7.056, 11.707], [2.364, 3.107, 17.865], [6.861, 0.676, 18.648]]}, "run_times": ["melt and quench of 2 cells with the learned potential PET-MAD, 64 runs (168 atoms): 2,210 to 6,397 s each on 4 vCPUs (AMD EPYC, Intel Xeon).", "r²SCAN relaxation, 126 runs (168 atoms): 108 to 1,826 s each on 16 vCPUs (AMD EPYC, Intel Xeon).", "HSE06 single point, 4 runs (168 atoms): 455 to 894 s each on 16 vCPUs (AMD EPYC, Intel Xeon)."]}